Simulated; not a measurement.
{"formula": "Rb2VCl3F", "space_group": "Immm", "property": "relaxed structure and formation energy", "method": {"name": "r²SCAN+U+rVV10 (U = 1 eV on V)", "program": "dft", "known_error": "On oxides and halides with a U in our tests, it missed measured formation enthalpies by 0.03 eV per atom and volumes by 2% on average. Its competing phases and elements may have used any of our builds. Put on one zero, their energies agreed within 0.13 meV per atom in nine of ten, but about one magnetic run in fifty ended in another state."}, "notes": ["A learned potential took the relaxation's first steps, and DFT finished it. No distortion of lower symmetry was looked for, except any that an order of spins or orbitals brings, so the crystal may be unstable against one.", "The hull is built from a list of measured and predicted phases of these elements, in the same method. Most of those were relaxed by a learned potential and then loosely by DFT, which in a few left the potential's cell as it was.", "The energies of the metals with a U, and of O₂, F₂ and Cl₂, each have a shift that is fitted to measured formation enthalpies.", "In our tests on fluorides of Cr and Co, the method favoured the metal's higher valence by about 0.2 eV per metal atom, which bears on the energy above the hull.", "A label such as Cl1 counts that element's sites, in the structure's order.", "The formation energy is relative to bcc Rb, V's fitted energy, Cl₂'s fitted energy and F₂'s fitted energy.", "Our list of phases has no other structure of this formula, so none was compared.", "Its gap is called direct or indirect in the zone of the magnetic cell, which is twice as large as the crystal's primitive cell and folds its bands.", "In our tests on five chlorides and bromides, the gap in r²SCAN with a U was up to 1.5 eV too narrow. We have tested no fluoride, whose gap may be several eV too narrow.", "r²SCAN+U+rVV10 can choose the wrong magnetic order, or give one to a crystal that really has none."], "structure": {"cell": {"a": 4.187, "b": 5.027, "c": 16.407}, "sites": [["Rb", "4i", 0, 0, 0.3537], ["V", "2a", 0, 0, 0], ["Cl", "2d", 0.5, 0, 0.5], ["Cl", "4i", 0, 0, 0.1546], ["F", "2b", 0, 0.5, 0.5]], "relaxed_in": "r²SCAN+U+rVV10 (U = 1 eV on V)", "before_relaxation": {"source": "a calculated one from the Alexandria database", "space_group": "Immm", "cell": {"a": 4.304, "b": 5.147, "c": 16.793}, "sites": [["Rb", "4i", 0, 0, 0.3541], ["V", "2a", 0, 0, 0], ["Cl", "2d", 0.5, 0, 0.5], ["Cl", "4i", 0, 0, 0.1535], ["F", "2b", 0, 0.5, 0.5]]}}, "values": {"formation_energy_eV_per_atom": -2.268, "energy_above_hull_meV_per_atom": 23, "band_gap_eV": 2.84, "gap_is_direct": false, "least_direct_gap_eV": 2.88, "density_g_per_cm3": 3.34, "volume_Å3_per_atom": 24.67, "magnetic_order": "antiferromagnetic", "kind_of_order_is_decided_in_this_method": true, "net_moment_μB_per_formula_unit": 0.0, "dimensions_of_bonding": 3, "is_polar": false, "nearest_neighbours_Å": {"V–F": 2.09, "V–Cl": 2.51, "Rb–Cl": 3.19}, "neighbours": {"Rb": "7 Cl (2 at 3.19 and 5 at 3.27 Å) and 2 F at 3.48 Å", "V": "2 F at 2.09 Å (180° apart) and 4 Cl (2 at 2.51 and 2 at 2.54 Å) [VF₂Cl₄ octahedron]", "Cl1": "2 V at 2.51 Å (180° apart) and 4 Rb at 3.19 Å", "Cl2": "1 V at 2.54 Å and 5 Rb at 3.27 Å", "F": "2 V at 2.09 Å (180° apart) and 4 Rb at 3.48 Å"}, "lowest_mixture_of_other_formulas": [{"formula": "RbVCl3", "space_group": "P6_3/mmc", "share_of_atoms": 0.476, "formation_energy_eV_per_atom": -1.929, "structure_is_from": "the Materials Project"}, {"formula": "RbCl", "space_group": "Pm-3m", "share_of_atoms": 0.286, "formation_energy_eV_per_atom": -2.226, "structure_is_from": "the Materials Project"}, {"formula": "RbVF3", "space_group": "Pm-3m", "share_of_atoms": 0.238, "formation_energy_eV_per_atom": -3.092, "structure_is_from": "the Materials Project"}], "energy_above_that_mixture_meV_per_atom": 23}, "notes_on_the_results": {"notes": ["Through its 4 Cl and 2 F, V shares corners with 4 V (V–F/Cl–V 180°). That count leaves out Rb.", "The RbCl in the mixture lies 5 meV per atom below its usual form, which is in space group Fm-3m (COD 9009736).", "Occupations of the d shells' natural orbitals, out of 1 for each spin, with U = 1 eV on V: V, majority 0.99 × 3, 0.14, 0.12 and minority 0.11, 0.10, 0.04 × 2, 0.03."]}, "run_times": {"relaxation_and_ground_state": ["The learned potential PET-OMat, first guess at the structure, which DFT may not use (7 atoms): 6 s on 4 vCPUs (AMD EPYC).", "r²SCAN+U+rVV10 single point, 10 runs (spin-polarised): from 9 s (7 atoms, 64 k-points) to 27 s (7 atoms, 240 k-points) on 4 vCPUs (Intel Xeon), summing to 2.5 min.", "r²SCAN+U+rVV10 single point, 2 runs (spin-polarised): 7 s (7 atoms, 288 k-points) and 18 s (14 atoms, 144 k-points) on 16 vCPUs.", "r²SCAN+U+rVV10 relaxation, 2 runs (spin-polarised): 5 s (7 atoms, 64 k-points, 5 steps) and 19 s (14 atoms, 144 k-points, 4 steps) on 16 vCPUs.", "r²SCAN+U+rVV10 single point (7 atoms, 36 k-points, light settings): 14 s on 4 vCPUs (Intel Xeon).", "r²SCAN+U+rVV10 single point with band energies, 2 runs (14 atoms, 144 k-points, spin-polarised): 9 s (bands at 28 k-points) and 44 s (bands at 72 k-points) on 16 vCPUs.", "Together these used 39 vCPU-minutes."]}}